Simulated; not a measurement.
{"formula": "CoIr", "space_group": "I4_1/amd", "property": "magnetic ground state among collinear orders", "method": {"name": "r²SCAN", "program": "dft", "known_error": "On metals of V to Ni other than oxides and halides in our tests, it told rightly whether a magnet has a net moment or is an antiferromagnet in 82 of 96, made strong magnets' net moments 14% too large on average, and gave moments to 13 of 22 that have no magnetic order. Its competing phases and elements may have used one too. Put on one zero, their energies agreed within 0.13 meV per atom in nine of ten, but about one magnetic run in fifty ended in another state."}, "notes": ["The moments are spins alone, and a site's is that within a sphere whose radius is about 0.4 of its atom's shortest bond.", "The values with spin–orbit coupling rest on a further run, with no atom moved and the spins started along c. All the others leave it out.", "Moments that are too large can reverse the polarisation's sign, as they do in iron.", "r²SCAN puts the magnetic metals Cr, Fe and Co too low in energy beside many of their compounds, so one that has been made can seem unstable, most of all where that element is among its competing phases.", "In our tests r²SCAN made most magnetic metals' net moments too large, a few by over half. A weak moment can be several times too large, and even a large one may not be real."], "caution": "Some of these results are doubtful; see the notes after them.", "values": {"magnetic_order": "ferromagnetic", "kind_of_order_is_decided_in_this_method": true, "net_moment_μB_per_formula_unit": 1.87, "magnetisation_T": 0.86, "site_moments_μB": {"Co": 1.86, "Ir": 0.14}, "spin_polarisation_at_fermi_level_percent": -27, "with_spin_orbit": {"sizes_of_spin_moments_μB": {"Co": 1.84}, "net_spin_moment_μB_per_formula_unit": 1.85}, "without_it_on_the_same_k_points": {"sizes_of_spin_moments_μB": {"Co": 1.85}, "net_spin_moment_μB_per_formula_unit": 1.86}, "list_of_orders": [{"order": "parallel spins", "energy_meV_per_magnetic_atom": 0}, {"order": "spins opposed in 1/8 of the Co–Co pairs at 2.61 Å and 3/8 at 5.84 Å", "energy_meV_per_magnetic_atom": 10.4}, {"order": "spins opposed in 1/4 of the Co–Co pairs at 2.61 Å and half at 5.84 Å", "energy_meV_per_magnetic_atom": 12.8}, {"order": "spins opposed in 1/4 of the Co–Co pairs at 2.61 Å and 1/4 at 5.84 Å", "energy_meV_per_magnetic_atom": 16.5}, {"order": "spins opposed in all of the Co–Co pairs at 2.61 Å and all at 5.84 Å (1.3 μB on Co)", "energy_meV_per_magnetic_atom": 224}]}, "structure": {"origin_choice": 2, "cell": {"a": 3.7, "c": 7.379}, "sites": [["Co", "4a", 0, 0.75, 0.125], ["Ir", "4b", 0, 0.25, 0.375]], "relaxed_in": "r²SCAN", "starting_structure": "a calculated one from the Alexandria database"}, "ground_state": {"method": "r²SCAN", "program": "dft", "energy_above_hull_meV_per_atom": 60}, "notes_on_the_results": {"notes": ["By their coarse meshes of k-points, the list's energies can be several meV off.", "The polarisation is averaged over about 0.1 eV, and is negative since it favours the minority spin.", "Another structure of this formula, one from the Materials Project in space group P-6m2, lies 49 meV per atom below the crystal.", "This is the lowest state found from nine collinear starts. The list's distances and energies, per Co, are from rougher runs with fewer k-points, on the structure relaxed from parallel spins. With the two compared states relaxed and with the full k-points, the best other state lies 4.1 meV per Co higher. The list leaves out further states, from +51 up.", "By our own fit to the orders' energies, the couplings compete. So a non-collinear order, which this search leaves out, may be lower."]}}